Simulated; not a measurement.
{"formula": "Sr2NiReO6", "space_group": "I4/m", "property": "surface energy and work function", "of": {"face": "(1 1 0)", "terminations": ["O, with NiReO2 at 0.27 Å beneath it as cut", "Sr2O2, with O at 1.67 Å beneath it as cut"]}, "method": {"name": "r²SCAN on a slab", "program": "dft", "known_error": "In our r²SCAN tests on four faces of Fe and Ni, work functions were 0.25 to 1.0 eV too low, and Fe's mean surface energy matched measurement; other magnets' are untested."}, "notes": ["The slab was started in the crystal's magnetic order, and no other was tried at the face.", "The surface stress is rough: in our test on one face of a metal, it went from 0.8 to 1.9 N/m with the mesh and the thickness.", "The moments are sizes, for each element's outermost atoms, however deep those lie. Each is within a sphere whose radius is about 0.4 of its atom's shortest bond, so a change in that bond at the face changes the value by that alone.", "The cut breaks 25.6 Sr–O (2.60 to 2.98 Å), 3.2 Ni–O (2.02 Å) and 3.2 Re–O (1.89 Å) bonds per nm², for the two new faces together.", "The slab's two sides differ, so its energy and stress are their means, and any pair of numbers is in the order of the terminations.", "In r²SCAN+U (U = 2.4 eV on Ni) the crystal is a metal. Here it's relaxed and cut without the U, since our slabs can't be started from the orbitals that it fills with one. The slab's d or f electrons may still have settled in other orbitals than the crystal's, which isn't checked directly.", "The slab's atoms weren't shaken in DFT, so any distortion that orders the orbitals at the face may have been missed. In our tests with a U on six faces whose ions have a choice of orbitals, shaking lowered two surface energies, by 12 and 23%.", "The slab is bare and stoichiometric. A learned potential (PET-OMat) chose its cut and starting positions, from which r²SCAN relaxed it, with its middle held. A reconstruction may have been missed, and no other thickness was tried.", "The values leave out spin–orbit coupling.", "The remaining notes are on the crystal's structure and ground state.", "Without a U, r²SCAN can turn an insulating oxide or halide with moments into a metal.", "The magnetic orders were compared without spin–orbit coupling, which is strong on Re, and can change which is lowest.", "r²SCAN can give a metal moments that are too large, or that the real one lacks, and can choose the wrong order."], "caution": "Some of these results are doubtful; see the notes after them.", "structure": {"cell": {"a": 5.502, "c": 8.001}, "sites": [["Sr", "4d", 0, 0.5, 0.25], ["Ni", "2a", 0, 0, 0], ["Re", "2b", 0, 0, 0.5], ["O", "4e", 0, 0, 0.2571], ["O", "8h", 0.2228, 0.2935, 0]], "relaxed_in": "r²SCAN", "starting_structure": "a measured one from the Crystallography Open Database", "slab": {"atoms": 40, "thickness_A": 15.5, "surface_cell": {"a": 5.59, "b": 5.59, "gamma": 88.7}}}, "values": {"mean_surface_energy_J_per_m2": 1.27, "work_function_eV": [4.39, 2.33], "mean_tensile_surface_stress_averaged_over_directions_N_per_m": 2.0, "outer_atoms_move_out_from_slab_middle_A": [{"O": 0.22}, {"O": 0.06, "Sr": -0.18}], "moment_within_spheres_of_topmost_atoms_μB": [{"Re": 0.35, "Ni": 1.6}, {"Re": 0.46, "Ni": 1.64}], "their_moment_within_spheres_in_the_crystal_μB": [{"Re": 0.45, "Ni": 1.68}, {"Re": 0.45, "Ni": 1.68}]}, "ground_state": {"method": "r²SCAN", "program": "dft", "energy_above_hull_meV_per_atom": 8, "magnetic_order": "ferromagnetic", "kind_of_order_is_decided_in_this_method": false}, "notes_on_the_results": {"notes": ["Another cut of this face, which the learned potential puts about as low or lower, wasn't calculated to the end or failed a check.", "The remaining notes are on the crystal's structure and ground state.", "The magnetic order is undecided, since the lowest states are too close to rank with confidence.", "A distortion to a lower symmetry strains the crystal by up to 0.6% and shifts atoms by up to 0.01 Å, which is averaged out in the structure that is given."]}, "run_times": {"this_property": ["The learned potential PET-OMat, first guess at the structure, which DFT may not use (20 atoms): 8 s on 4 vCPUs (AMD EPYC).", "The learned potential PET-OMat, screening and relaxations of candidate slabs, 4 runs: from 1.9 min (at most 96 atoms, 1 face) to 9.4 min (at most 157 atoms, 6 faces) on 16 vCPUs (AMD EPYC), summing to 19 min.", "r²SCAN relaxation in a fixed cell, 4 runs (spin-polarised, cell with vacuum): from 22 min (40 atoms, 49 k-points, 8 steps) to 75 min (60 atoms, 28 k-points, 13 steps) on 16 vCPUs, summing to 3.4 h.", "r²SCAN relaxation in a fixed cell, 2 runs (spin-polarised, cell with vacuum): 25 min (60 atoms, 25 k-points, 9 steps) and 89 min (40 atoms, 49 k-points, 12 steps) on 32 vCPUs (AMD EPYC).", "r²SCAN single point, 9 runs (spin-polarised): from 5.3 min (20 atoms, 900 k-points) to 44 min (60 atoms, 60 k-points, cell with vacuum) on 16 vCPUs, summing to 2.4 h.", "r²SCAN single point with band energies (60 atoms, 60 k-points, bands at 22 k-points, spin-polarised, cell with vacuum): 28 min on 16 vCPUs (Intel Xeon).", "r²SCAN relaxation in a fixed cell, with its SCF unconverged (40 atoms, 49 k-points, spin-polarised, cell with vacuum, 5 steps): 37 min on 16 vCPUs (AMD EPYC).", "Together these used 176 vCPU-hours.", "These runs were for 6 cuts of its faces together."]}}